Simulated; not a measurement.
{"formula": "C2H8N10O4", "space_group": "P2_1/c", "property": "Bader charges", "method": {"name": "r²SCAN+rVV10, with Bader's analysis of the density", "program": "our DFT code", "known_error": "In our tests on over 100 crystals, our DFT code's and VASP's mean charges of an element differed by 0.01 e in the median, and by about 0.3 e at most, in perchlorates, where our DFT code's match a calculation with all the electrons."}, "notes": ["Sites are numbered by element in the order of the structure's list, and are given only where an element's atoms differ by 0.05 e or more.", "A Bader charge is not an oxidation state: in a salt it's usually smaller, and in an alloy it also counts how the atoms share the space.", "Our own script averages the atoms' charges, and gives any maximum of the density on a bond between two like atoms of a non-metal or metalloid to those atoms.", "The remaining notes are on the crystal's structure and ground state.", "In a crystal of molecules, the gap in r²SCAN+rVV10 was typically 35 to 45% narrower than by G₀W₀ in our tests."], "structure": {"cell": {"a": 5.509, "b": 11.305, "c": 6.35, "beta": 95.93}, "sites": [["C", "4e", 0.1028, 0.0331, 0.4735], ["H", "4e", 0.0327, 0.1624, 0.8732], ["H", "4e", 0.1971, 0.5645, 0.4534], ["H", "4e", 0.2758, 0.6939, 0.3475], ["H", "4e", 0.4399, 0.6397, 0.5654], ["O", "4e", 0.1153, 0.7135, 0.6094], ["O", "4e", 0.2648, 0.0926, 0.8231], ["N", "4e", 0.1738, 0.0522, 0.2819], ["N", "4e", 0.2624, 0.0879, 0.6166], ["N", "4e", 0.2655, 0.6482, 0.486], ["N", "4e", 0.3768, 0.1176, 0.3133], ["N", "4e", 0.4333, 0.1399, 0.5143]], "relaxed_in": "r²SCAN+rVV10", "starting_structure": "a measured one from the Crystallography Open Database"}, "values": {"mean_charges_e": {"C": 1.05, "H": 0.55, "O": -0.73, "N": -0.36}, "charges_of_unlike_sites_e": {"H1": 0.65, "H2": 0.51, "H3": 0.51, "H4": 0.53, "O1": -0.78, "O2": -0.68, "N1": -0.69, "N2": -0.25, "N3": -0.62, "N4": -0.11, "N5": -0.11}, "mean_basin_volumes_Å3": {"C": 6.7, "H": 2.0, "O": 14.0, "N": 11.1}}, "ground_state": {"method": "r²SCAN+rVV10", "program": "our DFT code", "energy_above_hull_meV_per_atom": 495, "magnetic_order": "none"}, "run_times": {"this_property": ["Our DFT code, r²SCAN+rVV10 single point with Bader charges (48 atoms, 108 k-points): 18 s on 16 vCPUs (AMD EPYC)."]}}